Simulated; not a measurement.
{"formula": "LiIrIn2", "space_group": "Fm-3m", "property": "Mössbauer parameters", "of": {"nucleus": "193Ir"}, "method": {"name": "r²SCAN", "program": "dft", "known_error": "In our tests its isomer shifts missed 7 measured ones by 0.12 mm/s on average, of a range of 2.5, but none was in an alloy."}, "notes": ["The parameters are for atoms at rest. They are calculated with harder PAW data than usual. Velocities are for the γ ray of 73 keV.", "The isomer shift is against Ir metal, from the density at the nucleus by a straight line that is fitted to the measured shifts of 7 sites. So few sites make the known error itself unsure, and five of them are complex ions, which we calculated in salts of our own choice.", "The values leave out spin–orbit coupling."], "values": {"sites": {"Ir": {"isomer_shift_mm_per_s": -0.27, "quadrupole_splitting_mm_per_s": 0}}}, "structure": {"cell": {"a": 6.479}, "sites": [["Li", "4a", 0, 0, 0], ["Ir", "4b", 0.5, 0.5, 0.5], ["In", "8c", 0.25, 0.25, 0.25]], "relaxed_in": "r²SCAN", "starting_structure": "a measured one from the Crystallography Open Database"}, "ground_state": {"method": "r²SCAN", "program": "dft", "energy_above_hull_meV_per_atom": 0, "magnetic_order": "none"}, "notes_on_the_results": {"notes": ["By Löwdin's projections, Ir's d orbitals hold 8.33 electrons. These counts move charge from anions to cations, so they compare only between sites with like neighbours, and to about 0.03 electron."]}, "run_times": {"this_property": ["r²SCAN single point with electric field gradients, 2 runs (4 atoms, 800 eV cutoff): 21 s (18×18×18 k-mesh) and 45 s (25×25×25 k-mesh) on 4 vCPUs (AMD EPYC).", "r²SCAN single point (4 atoms, 15×15×15 k-mesh): 7 s on 4 vCPUs (AMD EPYC).", "Together these used 4.9 vCPU-minutes."]}}